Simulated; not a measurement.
{"formula": "Zn3P2", "space_group": "P4_2/nmc", "property": "relaxed structure and ground state", "method": {"name": "LAK", "program": "VASP 6.6.1", "in_general": "The crystal is relaxed with density functional theory in VASP, a plane-wave PAW code, using LAK, a meta-GGA functional, with spin. DFT starts from a learned potential's guess (PET-MAD or PET-OMat) where that lies near the starting structure, and from the starting structure too where the guess goes far. A few collinear magnetic orders are tried wherever a moment survives, and the relaxation keeps the starting symmetry unless such an order lowers it. All this is at 0 K, for perfectly ordered crystals, without zero-point energy, spin–orbit coupling, a Hubbard U or long-range dispersion forces. VASP gives the energies, forces and stresses, and our own optimiser moves the atoms and the cell, with the stress corrected for the finite cutoff."}, "structure": {"origin_choice": 2, "cell": {"a": 8.128, "c": 11.481}, "sites": [["Zn", "8g", 0.25, 0.0357, 0.1356], ["Zn", "8g", 0.25, 0.5029, 0.3979], ["Zn", "8g", 0.25, 0.5357, 0.8563], ["P", "4c", 0.75, 0.25, 0.0025], ["P", "4d", 0.25, 0.25, 0.4951], ["P", "8f", 0.0044, 0.9956, 0.25]], "relaxed_in": "LAK", "starting_structure": "a measured one from the Crystallography Open Database", "before_relaxation": {"space_group": "P4_2/nmc", "origin_choice": 2, "cell": {"a": 8.078, "c": 11.397}, "sites": [["Zn", "8g", 0.25, 0.0325, 0.1334], ["Zn", "8g", 0.25, 0.5033, 0.3962], ["Zn", "8g", 0.25, 0.5324, 0.8568], ["P", "4c", 0.75, 0.25, 0.0029], ["P", "4d", 0.25, 0.25, 0.4943], ["P", "8f", 0.0043, 0.9957, 0.25]]}}, "values": {"volume_Å3_per_atom": 18.96, "density_g_per_cm3": 4.52, "formation_energy_eV_per_atom": -0.342, "band_gap_eV": 0.98, "least_direct_gap_eV": 0.98, "magnetic_order": "none"}, "measured": ["Measured at an unlisted temperature: a = 8.078 Å and c = 11.397 Å (Zhurnal Strukturnoi Khimii 45, 889, 2004; COD 1539991). The relaxed volume is 2.0% larger. In the measured cell, the relaxed fractional coordinates put every atom within 0.04 Å of its measured place."], "notes_on_the_results": {"notes": ["Relaxed Zn₃P₂: space group P4_2/nmc, 40 atoms in the primitive cell, 18.96 Å³ per atom, 4.52 g/cm³", "Neighbours: Zn1 has 4 P (1 at 2.37, 2 at 2.41 and 1 at 2.81 Å) and 3 Zn (1 at 3.03 and 2 at 3.09 Å) [ZnP₄ tetrahedron, uneven bonds, angles 101 to 118°]. Zn2 has 4 P (2 at 2.34 and 2 at 2.62 Å, the nearest two 121° apart) and 5 Zn (1 at 3.03, 2 at 3.09 and 2 at 3.14 Å) [ZnP₄ tetrahedron, uneven bonds, angles 99 to 121°]. Zn3 has 4 P (1 at 2.38, 2 at 2.42 and 1 at 2.82 Å) [ZnP₄ tetrahedron, uneven bonds, angles 100 to 117°]. P1 has 6 Zn (2 at 2.34, 2 at 2.38 and 2 at 2.81 Å). P2 has 6 Zn (2 at 2.34, 2 at 2.37 and 2 at 2.82 Å). P3 has 6 Zn (2 at 2.41, 2 at 2.42 and 2 at 2.62 Å).", "Formation energy: −0.342 eV per atom, from hcp Zn (space group P6_3/mmc) and black P (space group Cmce; measured enthalpies start from red P or else from white P, which lies higher).", "Magnetism: no moments survive from a start with parallel spins.", "Band gap (LAK): 0.98 eV, direct, at Γ."]}, "run_times": {"this_calculation": ["The learned potential PET-MAD, first guess at the structure, which DFT may not use (40 atoms): 10 s on 4 vCPUs (AMD EPYC).", "VASP, LAK single point (40 atoms, 8 k-points, spin-polarised, light settings): 27 min on 4 vCPUs (AMD EPYC).", "VASP, LAK single point, 2 runs (40 atoms): 14 min (32 k-points) and 18 min (36 k-points) on 16 vCPUs (AMD EPYC).", "The learned potential PET-OMat, finite-difference Hessian to precondition DFT's relaxation, 2 runs (40 atoms): 13 to 17 s each on 4 vCPUs (Intel Xeon).", "VASP, LAK relaxation, 2 runs (40 atoms): 49 min (36 k-points, 9 steps) and 62 min (18 k-points, 16 steps) on 16 vCPUs (Intel Xeon).", "VASP, LAK single point with band energies (40 atoms, 36 k-points, bands at 45 k-points): 32 min on 16 vCPUs (Intel Xeon).", "Together these used 48 vCPU-hours."]}}